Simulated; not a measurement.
{"formula": "Ag2ZnFeF7", "space_group": "Imma", "property": "Bader charges", "method": {"name": "r²SCAN+U (U = 2.5 eV on Fe), with Bader's analysis of the density", "program": "our DFT code", "known_error": "In our tests on over 100 crystals, our DFT code's and VASP's mean charges of an element differed by 0.01 e in the median, and by about 0.3 e at most, in perchlorates, where our DFT code's match a calculation with all the electrons."}, "notes": ["A Bader charge is not an oxidation state: in a salt it's usually smaller, and in an alloy it also counts how the atoms share the space.", "Our own script averages the atoms' charges, and gives any maximum of the density on a bond between two like atoms of a non-metal or metalloid to those atoms.", "The remaining notes are on the crystal's structure and ground state.", "In our tests on five chlorides and bromides, the gap in r²SCAN with a U was up to 1.5 eV too narrow. We have tested no fluoride, whose gap may be several eV too narrow.", "r²SCAN+U can choose the wrong magnetic order, or give one to a crystal that really has none."], "structure": {"cell": {"a": 7.467, "b": 10.398, "c": 7.572}, "sites": [["Ag", "4a", 0, 0, 0], ["Ag", "4c", 0.25, 0.25, 0.25], ["Zn", "4b", 0, 0, 0.5], ["Fe", "4d", 0.25, 0.25, 0.75], ["F", "4e", 0, 0.25, 0.8297], ["F", "8h", 0, 0.0965, 0.2723], ["F", "16j", 0.2012, 0.1205, 0.5759]], "relaxed_in": "r²SCAN+U (U = 2.5 eV on Fe)", "starting_structure": "a guess, made by putting other elements into another crystal's structure, and relaxing or resizing it with learned potentials"}, "values": {"mean_charges_e": {"Ag": 0.8, "Zn": 1.54, "Fe": 2.14, "F": -0.76}, "mean_basin_volumes_Å3": {"Ag": 19.6, "Zn": 8.5, "Fe": 7.1, "F": 13.2}}, "ground_state": {"method": "r²SCAN+U", "program": "our DFT code", "energy_above_hull_meV_per_atom": 9, "magnetic_order": "antiferromagnetic"}, "run_times": {"this_property": ["Our DFT code, r²SCAN+U single point with Bader charges (22 atoms, 5×5×5 k-mesh, spin-polarised): 36 s on 16 vCPUs (AMD EPYC)."]}}